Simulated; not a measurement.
{"step": "cyclo[CH(SiI)CHCHCHCH]* → (Cp)* + SiI*", "abbreviations": {"Cp": "cyclopentadienyl, C5H5"}, "face": "tetragonal MoSi₂(110)", "about": "Part of a network of reactions for the thermal atomic layer deposition of MoSi2 on itself. The slab was cut from the crystal at rev-vdW-DF2's lattice (a = 3.215, c = 7.867 Å), and is 6.8 Å thick, with its lowest 50% of atoms held and Mo and Si outermost. In rev-vdW-DF2 its surface energy is 8% above that of the lowest face that was tried, (112), at chemical potentials midway between those of the film's equilibria with its two neighbouring solids. In rev-vdW-DF2's tests of this slab with Cl, CO and an adatom, a finer k-mesh than the energies' moved an energy of adsorption by up to 0.005 eV (0.2%), a wider cell (where the site was the same) by 0.007 eV (0.3%), and more held layers by 0.04 eV (2.1%), where the percentages are of those energies' mean size. The film is taken to be this form of the crystal, though it may grow in another, or be amorphous.", "method": "Plane-wave PAW DFT in our DFT code. rev-vdW-DF2 made the structures and vibrations, from starts that learned potentials proposed, and r²SCAN+rVV10, optB88-vdW and RPBE are single points on those structures. optB88-vdW is close kin to rev-vdW-DF2, so their agreement shows little, and RPBE has no dispersion, so it binds large fragments too weakly. A star marks what is adsorbed. Each fragment is alone in its cell on a clean face, where a film that grows is crowded and rough. Energies are electronic, with no zero-point energy unless they say so. The slab is Mo28Si56, with its lowest 42 atoms held, in a cell of 1.25 nm² by 25 Å, with a dipole correction. Its k-mesh is 2×2 shifted for structures and 3×3 for energies, which are extrapolated from a Gaussian smearing of 0.2 eV. Each energy had a search for lower electronic states. rev-vdW-DF2's also tested for a magnet, and the other methods have spin only where it found one. Wavenumbers are with the slab held still, so by the reduced mass the stretch of a bond to one of its atoms is too low, by up to about half where that atom is much the lighter. Reactants and products are each at their lowest found, and apart, from runs that aren't among those timed here. Atoms count as bonded within 1.22 times the sum of their covalent radii plus 0.1 Å, and hollows of different stacking aren't told apart.", "search": "The learned potential PET-MAD began 18 scans and 40 guesses with the bonds half made, and refined the lowest, which it also tried at 24 other places. Another learned potential climbed from 32 copies of the lowest tops. DFT tried 3 of the lowest paths, and a lower one may exist. Moves between sites and conformers are taken to be faster than the step. One calculator jumped between all these structures, which is the likely cause of any warning on its trajectory's energy.", "known_errors": ["Against 15 barriers of small molecules on Ru, Rh, Ir and NiAl, derived from measurements (three are those of functionals that match molecular beams, one of them RPBE), the mean absolute error was 0.41 eV (46% of the mean size) in rev-vdW-DF2, 0.50 (55%) in r²SCAN+rVV10, 0.35 (39%) in optB88-vdW and 0.16 (18%) in RPBE. On average rev-vdW-DF2 put the 7 from the gas 0.56 eV (77%) too low, the 5 splittings on the surface 0.29 eV (31%) too low and the 3 recombinations 0.28 eV (22%) too high. In rev-vdW-DF2, 29 differences between them of over 0.2 eV (0.87 on average) were 58% off, and 86% had the right sign. So rev-vdW-DF2 missed our pass mark (0.2 eV and 25%, with differences under 50% off and 85% right in sign). RPBE met it. Trends between faces are barely tested. No measured case had a halogen, a precursor or a large ligand, or was on Mo or a silicide.", "A random 162 steps were searched again on PET-MAD alone, about three times as hard and from another seed. In rev-vdW-DF2 its top was over 0.1 eV lower (about 14% of a typical barrier) in 24, and that much higher in 11. Only 10 of the lower ones were converged saddles that lead to the products, and those were at most 0.5 eV lower.", "As a test of the program alone, VASP made r²SCAN+rVV10 single points on the same structures for 1099 steps of smaller fragments without spin. Its barriers differed from our DFT code's by a mean 0.004 eV (0.6% of their mean size), and by at most 0.03."], "outcome": "The top is a saddle that was converged on DFT's forces, with a negative curvature along its mode. DFT relaxations from its two sides gave the structures before and after it. Those could stop at 0.05 eV/Å, so either may be a shelf and no true minimum.", "top_above_the_reactants_eV": {"rev-vdW-DF2": 1.25, "r²SCAN+rVV10": 1.28, "optB88-vdW": 1.13, "RPBE": 0.76, "range": "0.52 eV, 47% of their mean size (0.15 eV without RPBE)"}, "reaction_energy_eV": {"rev-vdW-DF2": 0.3, "r²SCAN+rVV10": 0.29, "optB88-vdW": 0.28, "RPBE": 0.15, "range": "0.15 eV, 59% of their mean size (0.02 eV without RPBE)", "signs": "agree"}, "rates": {"about": "By transition-state theory, at kT/h over the highest in free energy of the top and the two sides, with no tunnelling, diffusion or count of equivalent paths. Where two fragments meet, a constant is per site, and is to be multiplied by both coverages. The adsorbate's atoms vibrate harmonically on a rigid slab, with imaginary modes and those under 50 cm⁻¹ raised to that, which understates the entropy of what is loosely bound.", "°C": [200, 300, 400], "forward": {"rev-vdW-DF2_zero_point_change_to_the_top_eV": -0.01, "rev-vdW-DF2_prefactor_over_the_top_at_300_°C_per_s": "1.1e+14", "log10_rate_constant_per_s": {"rev-vdW-DF2": [0.8, 3.2, 4.8], "r²SCAN+rVV10": [0.4, 2.9, 4.6], "optB88-vdW": [2.1, 4.2, 5.8], "RPBE": [6.0, 7.5, 8.5], "range": [5.6, 4.6, 3.9], "range_without_RPBE": [1.7, 1.3, 1.2]}}, "backward": {"rev-vdW-DF2_zero_point_change_to_the_top_eV": -0.01, "rev-vdW-DF2_prefactor_over_the_top_at_300_°C_per_s": "4.5e+13", "log10_rate_constant_per_s": {"rev-vdW-DF2": [3.6, 5.4, 6.7], "r²SCAN+rVV10": [3.2, 5.1, 6.4], "optB88-vdW": [4.7, 6.3, 7.5], "RPBE": [7.3, 8.4, 9.3], "range": [4.1, 3.3, 2.9], "range_without_RPBE": [1.5, 1.2, 1.1]}}}, "in_rev-vdW-DF2": {"apart": {"cyclo[CH(SiI)CHCHCHCH]*": "I to 1 Mo; Si to 1 Mo and 1 Si; C to 1 Mo (×2); C to 1 Si (×2)", "(Cp)*": "C to 1 Mo (×3); C to 1 Si (×2)", "SiI*": "Si to 2 Mo and 2 Si; I to 1 Mo"}, "along_the_path": {"before": {"eV_against_the_top_on_the_structures_mesh": -0.15, "parting_Si2–C3_Å": 2.04, "bonded": "Si to 2 Mo and 2 Si; C to 1 Mo (×2)"}, "top": {"eV_against_the_top_on_the_structures_mesh": 0.0, "parting_Si2–C3_Å": 2.81, "bonded": "Si to 2 Mo and 2 Si; C to 1 Mo (×2)"}, "after": {"eV_against_the_top_on_the_structures_mesh": -0.08, "parting_Si2–C3_Å": 3.0, "bonded": "Si to 2 Mo and 2 Si; C to 1 Si; C to 1 Mo (×2)"}}, "at_the_top": {"bonds_to_the_slab_Å": {"Si2–Si(s)": [2.29, 2.33], "Si2–Mo(s)": [2.71, 2.83], "C9–Mo(s)": [2.42], "C11–Mo(s)": [2.61]}, "own_bonds_Å": {"I1–Si2": 2.57, "C3–C5": 1.41, "C5–C7": 1.4, "C7–C9": 1.47, "C3–C11": 1.43, "C9–C11": 1.43}, "bader_charge_e": -0.55, "bader_charges_e": {"I1": -0.43, "Si2": 0.23, "C3": -0.08, "C5": -0.03, "C7": -0.14, "C9": -0.19, "C11": -0.13}, "work_function_eV": {"clean": 4.45, "with_it": 4.75}, "d_band_centre_of_the_bonded_atoms_when_clean_eV": -0.11, "largest_move_of_a_slab_atom_Å": 0.24, "wavenumbers_cm-1": "20 32 45 89 97 105 137 156 164 263 295 387 564 572 717 739 759 788 804 829 884 957 989 1035 1050 1082 1230 1298 1321 1394 1407 3072 3093 3112 3122 3131", "structure_Å": "I1 0.00 0.00 3.85; Si2 -0.30 1.31 1.66; C3 -1.06 3.58 3.13; H4 -0.15 3.19 3.60; C5 -2.34 3.00 3.22; H6 -2.57 2.01 3.62; C7 -3.27 3.87 2.62; H8 -4.35 3.78 2.71; C9 -2.56 5.11 2.26; H10 -3.03 6.09 2.39; C11 -1.18 4.87 2.53; H12 -0.43 5.66 2.64; Si(s) -0.89 2.78 -0.05; Si(s) 0.09 -0.13 -0.07; Mo(s) 1.66 2.09 -0.05; Mo(s) -2.44 0.59 -0.04; Mo(s) -1.70 5.13 -0.01"}}, "doubts": ["Some of these results are doubtful; see the notes after them."], "notes_on_the_results": {"doubts": ["On a rigid slab the saddle has no imaginary mode, so its lowest one is left out of the rates."]}, "run_times": ["a search for a fragment's poses with the learned potential PET-MAD (96 atoms): 780 s on 16 vCPUs (AMD EPYC).", "a search for a step's saddles with the learned potential PET-MAD (96 atoms): 2,226 s on 16 vCPUs (AMD EPYC).", "rev-vdW-DF2 search for a saddle and its ends in our DFT code, with the learned potential PET-MAD choosing the steps, 2 runs (96 atoms): 739 to 1,437 s each on 16 vCPUs (AMD EPYC, Intel Xeon).", "rev-vdW-DF2 relaxation of a slab in our DFT code (84 atoms): 23 s on 16 vCPUs (AMD EPYC).", "rev-vdW-DF2 single point on a slab in our DFT code, with a search for lower electronic states, 3 runs (84 to 96 atoms): 23 to 553 s each on 16 vCPUs (AMD EPYC, Intel Xeon).", "r²SCAN+rVV10 single point on a slab in our DFT code, with a search for lower electronic states, 2 runs (84 to 96 atoms): 89 to 143 s each on 16 vCPUs (AMD EPYC).", "optB88-vdW single point on a slab in our DFT code, with a search for lower electronic states, 2 runs (84 to 96 atoms): 34 to 47 s each on 16 vCPUs (AMD EPYC).", "RPBE single point on a slab in our DFT code, with a search for lower electronic states, 2 runs (84 to 96 atoms): 37 to 70 s each on 16 vCPUs (AMD EPYC, Intel Xeon).", "searches for saddles and their ends with a learned potential, and not DFT (96 atoms): 26 s on one shared H100.", "rev-vdW-DF2 force constants of an adsorbate by finite differences in our DFT code, 2 runs (96 atoms): 390 to 1,103 s each on 16 vCPUs (AMD EPYC, Intel Xeon)."]}